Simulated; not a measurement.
{"formula": "AlIrCl6", "space_group": "C2", "property": "Bader charges", "method": {"name": "r²SCAN+rVV10, with Bader's analysis of the density", "program": "our DFT code", "known_error": "In our tests on over 100 crystals, our DFT code's and VASP's mean charges of an element differed by 0.01 e in the median, and by about 0.3 e at most, in perchlorates, where our DFT code's match a calculation with all the electrons."}, "notes": ["A Bader charge is not an oxidation state: in a salt it's usually smaller, and in an alloy it also counts how the atoms share the space.", "Our own script averages the atoms' charges, and gives any maximum of the density on a bond between two like atoms of a non-metal or metalloid to those atoms.", "The values leave out spin–orbit coupling.", "The remaining notes are on the crystal's structure and ground state.", "In our tests on compounds of Rh, Ir, Pd, Pt or Au with oxygen or a halogen, the gap in r²SCAN+rVV10 was typically 30 to 50% narrower than HSE06's, which may itself be too wide."], "values": {"mean_charges_e": {"Al": 2.45, "Ir": 1.04, "Cl": -0.58}, "mean_basin_volumes_Å3": {"Al": 4.2, "Ir": 14.7, "Cl": 26.2}}, "structure": {"cell": {"a": 5.955, "b": 10.309, "c": 6.052, "beta": 108.43}, "sites": [["Al", "2a", 0, 0, 0], ["Ir", "2a", 0, 0.3332, 0], ["Cl", "4c", 0.2205, 0.1652, 0.2309], ["Cl", "4c", 0.2485, 0.9913, 0.7712], ["Cl", "4c", 0.2476, 0.8436, 0.2292]], "relaxed_in": "r²SCAN+rVV10", "starting_structure": "a calculated one from the Open Quantum Materials Database"}, "ground_state": {"method": "r²SCAN+rVV10", "program": "our DFT code", "energy_above_hull_meV_per_atom": 0, "magnetic_order": "none"}, "run_times": {"this_property": ["Our DFT code, r²SCAN+rVV10 single point with Bader charges (8 atoms, 240 k-points): 41 s on 4 vCPUs (Intel Xeon)."]}}